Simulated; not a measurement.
{"formula": "Cu3PS4", "space_group": "Pmn2_1", "property": "point defect", "of": {"defect": "Li on Cu's site", "site": ["Cu", "2a", 0, 0.1514, 0]}, "method": {"name": "r²SCAN supercell at one k-point, searched from several starting structures in PBEsol, corrected for its size, and set against HSE06's band edges", "program": "VASP 6.6.1, with our DFT code for the band edges and the permittivity, and pydefect 0.10.1 for the correction", "known_error": "This sort of defect wasn't checked systematically, but donors' levels deeper than 0.1 eV were 0.4 eV from measured ones on average, and anion vacancies' 0.6 eV; formation energies were 0.5 eV off for Schottky and Frenkel pairs, nearly all in halides, and a like calculation of neutral oxygen vacancies was 0.8 eV off."}, "notes": ["An electron that might trap itself beside it wasn't sought. This Li has its usual valence at a charge of 0, so at −2 the last electrons may be trapped on the host's atoms beside it. Only the nearest neighbours are listed, so longer bonds may be left out.", "The remaining notes are on the crystal's structure and ground state.", "r²SCAN puts Cu's and Ag's filled d levels too high, so such a compound's gap is typically 0.6 to 1.1 eV too narrow, and can close."], "caution": "Some of these results are doubtful; see the notes after them.", "structure": {"cell": {"a": 7.22, "b": 6.291, "c": 6.038}, "sites": [["Cu", "2a", 0, 0.1514, 0], ["Cu", "4b", 0.2471, 0.3248, 0.4924], ["P", "2a", 0, 0.8256, 0.5027], ["S", "2a", 0, 0.1355, 0.6231], ["S", "2a", 0, 0.8213, 0.158], ["S", "4b", 0.2372, 0.668, 0.6183]], "relaxed_in": "r²SCAN", "starting_structure": "a measured one from the Crystallography Open Database"}, "values": {"host_band_gap_eV": 2.24, "stable_charges": [0, -2], "further_charges_may_be_stable": true, "transition_levels": [{"charges": "0/-2", "above_valence_band_eV": 2.02, "below_conduction_band_eV": 0.22}], "formation_energy_with_fermi_level_at_valence_band_top_eV": {"0": 0.03, "-2": 4.08}, "formation_energy_with_fermi_level_in_mid_gap_eV": 0.03, "growth_for_these_energies": {"favours_the_defect": "most", "chemical_potentials_from_elements_at_0_K_eV": {"Li": -2.52, "Cu": -0.58}, "in_equilibrium_with": ["solid LiCu₂PS₄ from Alexandria"]}}, "ground_state": {"method": "r²SCAN", "program": "our DFT code", "energy_above_hull_meV_per_atom": 0, "magnetic_order": "none"}, "notes_on_the_results": {"notes": ["Charges from +2 to −2 were calculated, in a supercell of 64 atoms whose images lie 11.3 Å apart. There, at one mean-value k-point, away from Γ, VASP relaxed 15 defect structures with PBEsol, and then, with r²SCAN, the best at each charge that the defect held. A relaxation stops, often at its first step in the second functional, once it is predicted to gain under 4 meV more in the first or 8 meV in the second, and that gain is counted. One that runs out of steps may have up to 50 meV left. The size correction (after Kumagai and Oba) uses a static permittivity of 9.6 to 10.2 by axis. Of two sites it is on the one that is lowest at a charge of 0, by 0.12 eV in PBEsol. Its other charges were started only there, and on another site its levels may differ.", "Aligned by the mean electrostatic potential, HSE06's valence-band top lies 0.69 eV below r²SCAN's, and its conduction-band bottom 0.15 eV above r²SCAN's, whose gap is 1.40 eV with the supercell's settings. Unless it is said below, a deep level stays put while those edges move, so its depth changes by that edge's shift.", "The level (0/−2) is where those two charges cross, but the charge −1 may be stable between them, since no state was found that holds its hole, but with a calculated band mass of 0.78 free-electron masses that would be bound too tightly for a hydrogen-like model. The charge of 0 may not be stable at all, since the state at a charge of −1 may lie lower.", "At a charge of 0, it has 4 S at 2.39 to 2.44 Å, where Cu had 4 S at 2.28 to 2.32 Å. At a charge of −2, it has 4 S at 2.33 to 2.39 Å, where Cu had 4 S at 2.28 to 2.32 Å.", "These further numbers aren't settled. With a calculated band mass of 0.78 free-electron masses, a hydrogen-like model would bind the hole at a charge of −1 by roughly 0.43 eV, though it doesn't hold for so tight an orbit.", "With the Fermi level less than 0.20 eV below the conduction-band bottom its energy is below zero, so it would form until it had pushed the Fermi level back."]}, "run_times": {"this_property": ["Our DFT code, r²SCAN single point (16 atoms, 36 k-points): 8 s on 4 vCPUs (AMD EPYC).", "Our DFT code, HSE06 single point with band energies (16 atoms, 54 k-points, bands at 3 k-points): 85 s on 16 vCPUs (AMD EPYC).", "Our DFT code, r²SCAN single point with band energies (16 atoms, 64 k-points, bands at 4 k-points): 13 s on 4 vCPUs (AMD EPYC).", "Our DFT code, r²SCAN DFPT Γ-point phonons, permittivity and Born charges with their ground state (16 atoms, 96 k-points, further k-points of its own for the field's response): 80 s on 16 vCPUs (AMD EPYC).", "pydefect, finite-size charge corrections, 14 runs: 2 s each on 4 vCPUs, summing to 28 s.", "Its runs, timed or not, include those on the perfect crystal, and any on an element, but not those behind its hull of competing phases."]}}